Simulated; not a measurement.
{"formula": "BaCaZnP2", "space_group": "Cmc2_1", "property": "spontaneous polarisation and its reversal", "method": {"name": "r²SCAN+rVV10, by the Berry phase along a path from a relaxed non-polar structure, at 0 K", "program": "The DFT code, with our own scripts for that structure, the path, the branch and the barrier", "known_error": "In our tests on 22 ferroelectric phases, the polarisation at 0 K was typically 28% from the one measured at finite temperature and usually too high, by half or more in all five with barriers under 5 meV per atom. At worst it was 6.6 times the measured one in SrBi₂Ta₂O₉ and 3.5 times in Sn₂P₂S₆, or 1.9 and 2.3 times other published values, which we took up only after seeing those misses. No measurement tests the barrier or the field."}, "notes": ["The polarisation is the change from the reference, a non-polar structure halfway to the reversed crystal, on the one branch that the Berry phase follows over 6 points of a path from there to the crystal, which are interpolated and not relaxed. It is the charge that this route carries, and one that moves other atoms, or turns whole molecules, can give another size or the opposite sign.", "The reference was relaxed with its symmetry held, and is given with its own axes, origin and order of sites.", "The shifts of the crystal's sites run from the reference to the crystal, and are measured from the mean of the P atoms.", "The reference is the top of the path. Another route could be easier.", "The ideal field comes from the path's steepest slope of the energy against the polarisation, with the whole crystal turning over at once. Real crystals switch at far lower fields, by moving the walls between domains, if they don't break down first.", "References were sought only in the crystal's primitive cell. An antipolar order that needs a larger cell wasn't tried, and could lie far lower, even below the crystal."], "caution": "Some of these results are doubtful; see the notes after them.", "structure": {"cell": {"a": 4.205, "b": 16.826, "c": 6.932}, "sites": [["Ba", "4a", 0, 0.2021, 0], ["Ca", "4a", 0, 0.0251, 0.2988], ["Zn", "4a", 0, 0.4114, 0.1404], ["P", "4a", 0, 0.1563, 0.5543], ["P", "4a", 0, 0.446, 0.5078]], "relaxed_in": "r²SCAN+rVV10", "starting_structure": "a calculated one from the Open Quantum Materials Database"}, "values": {"spontaneous_polarisation_μC_per_cm2": 16.6, "switching_barrier_upper_bound_meV_per_atom": 32.3, "polar_well_depth_upper_bound_meV_per_atom": 32.3, "ideal_switching_field_upper_bound_MV_per_cm": 19.4, "its_components_along_the_axes_μC_per_cm2": {"c": 16.6}, "quanta_between_branches_μC_per_cm2": {"c": 45.3}, "shifts_along_the_polarisation_Å": {"Ba": -0.22, "Ca": 0.12, "Zn": 0.76, "P1": 0.16, "P2": -0.16}, "reference_band_gap_eV": 0.54, "reference_energy_above_the_crystal_meV_per_atom": 32.3, "reference_structure": {"space_group": "Cmcm", "cell": {"a": 4.204, "b": 16.829, "c": 7.1}, "sites": [["Ba", "4c", 0, 0.1974, 0.25], ["Ca", "4a", 0, 0, 0], ["Zn", "4c", 0, 0.4094, 0.25], ["P", "4c", 0, 0.5527, 0.25], ["P", "4c", 0, 0.8423, 0.25]]}}, "ground_state": {"method": "r²SCAN+rVV10", "program": "dft", "energy_above_hull_meV_per_atom": 0, "magnetic_order": "none"}, "notes_on_the_results": {"notes": ["The path has a gap at every point that was calculated.", "The search went on to far references, which take a large shear, or a shift of over 1.2 Å for some atom or 0.56 Å as a root mean square, but any that DFT was given couldn't be relaxed, or changed too far as it relaxed.", "The remaining notes are on the crystal's structure and ground state.", "At its size, the gap in r²SCAN+rVV10 is typically 20 to 40% too narrow, by our tests, and can be under half the real one."]}, "run_times": {"this_property": ["r²SCAN+rVV10 relaxation, 4 runs (10 atoms): from 10 s (144 k-points, 2 steps) to 23 s (90 k-points, 4 steps) on 16 vCPUs, summing to 65 s.", "r²SCAN+rVV10 single point (10 atoms, 162 k-points): 10 s on 4 vCPUs (AMD EPYC).", "r²SCAN+rVV10 single point with band energies (10 atoms, 135 k-points, bands at 99 k-points): 11 s on 16 vCPUs (Intel Xeon).", "r²SCAN+rVV10 single point with band energies (10 atoms, 135 k-points, bands at 8 k-points): 8 s on 4 vCPUs (AMD EPYC).", "r²SCAN+rVV10 single point with Berry-phase polarisation, 6 runs (10 atoms, 320 k-points): 6 to 22 s each on 16 vCPUs, summing to 75 s.", "Together these used 41 vCPU-minutes."]}}